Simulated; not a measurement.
{"formula": "CoS2", "space_group": "Pa-3", "property": "relaxed structure and ground state", "method": {"name": "RPBE", "program": "dft", "in_general": "The crystal is relaxed with density functional theory in a plane-wave PAW code, using RPBE, a GGA functional, with spin. DFT starts from a learned potential's guess (PET-MAD or PET-OMat) where that lies near the starting structure, and from the starting structure too where the guess goes far. A few collinear magnetic orders are tried wherever a moment survives, and the relaxation keeps the starting symmetry unless such an order lowers it. All this is at 0 K, for perfectly ordered crystals, without zero-point energy, spin–orbit coupling, a Hubbard U or long-range dispersion forces.", "caveats": ["The ground state's runs didn't search the filling of the open d or f shell, so a state of lower energy, perhaps with a gap, may have been missed."]}, "notes": ["The Co ions lie on a symmetry axis with their d level partly filled, and no run started from a Jahn–Teller distortion that alternates from ion to ion. So RPBE could have missed a gap that needs such a distortion, or an order of the orbitals or charges."], "structure": {"cell": {"a": 5.565}, "sites": [["Co", "4a", 0, 0, 0], ["S", "8c", 0.3887, 0.3887, 0.3887]], "relaxed_in": "RPBE", "starting_structure": "a measured one from the Crystallography Open Database", "before_relaxation": {"space_group": "Pa-3", "cell": {"a": 5.538}, "sites": [["Co", "4a", 0, 0, 0], ["S", "8c", 0.3899, 0.3899, 0.3899]]}}, "values": {"volume_Å3_per_atom": 14.36, "density_g_per_cm3": 4.74, "formation_energy_eV_per_atom": -0.219, "band_gap_eV": 0.0, "magnetic_order": "ferromagnetic", "net_spin_moment_μB_per_formula_unit": 1.0, "largest_atomic_spin_moment_μB": 0.94}, "measured": ["Measured at an unlisted temperature: a = 5.538 Å (Nowack et al., Acta Crystallographica B, 1991; COD 9007682). The relaxed volume is 1.5% larger. In the measured cell, the relaxed fractional coordinates put every atom within 0.02 Å of its measured place."], "notes_on_the_results": {"notes": ["Relaxed CoS₂: space group Pa-3, 12 atoms in the primitive cell, 14.36 Å³ per atom, 4.74 g/cm³", "Neighbours: Co has 6 S at 2.33 Å [CoS₆ octahedron, angles 86 to 94°]. S has 1 S at 2.15 Å and 3 Co at 2.33 Å. The shortest Co–Co distance is 3.93 Å.", "Formation energy: −0.219 eV per atom, from ferromagnetic hcp Co (space group P6_3/mmc) and orthorhombic S₈ (space group Fddd).", "Magnetism: ferromagnetic, with a net moment of 1.00 μB per formula unit (μ₀M = 0.271 T). The moments within atomic spheres, whose radii are about 0.4 of each atom's shortest bond and so grow with it, are Co 0.94 μB.", "This is the lowest state found from 13 collinear starts. On the structure relaxed from parallel spins, rougher runs with fewer k-points give the states these energies in meV per Co, by the share of Co–Co pairs that are opposed: parallel, 0; 1/3 at 3.93 Å and 1/3 at 5.56 Å, +36; 1/4 at 3.93 Å and half at 5.56 Å, +37; 2/3 at 3.93 Å and none at 5.56 Å, +57. With each relaxed and with the full k-points, the best other state of short period lies 51 meV per Co higher. An order that turns over less often, as with two layers up and two down, or unevenly, as with one spin in four, lies closer to parallel spins, at +36 meV per Co in the rougher runs, but isn't counted as the best other state. At least one more order whose period is longer than the shortest in its direction lies closer too, and isn't counted either. The list leaves out further states, from +60 up.", "Band gap (RPBE): none, so it is a metal. The density of states at the Fermi level, averaged over about 0.1 eV, is 0.34 per eV per atom. Its spin polarisation is 100%, in favour of the majority spin. It is a half-metal: the minority spin has a gap of 1.34 eV, with the Fermi level 1.10 eV above the gap's lower edge."]}, "run_times": {"this_calculation": ["RPBE single point, 7 runs (12 atoms): from 4 s (250 k-points, light settings) to 28 s (500 k-points, spin-polarised) on 4 vCPUs (Intel Xeon), summing to 1.7 min.", "RPBE single point, 11 runs (spin-polarised): from 6 s (12 atoms, 250 k-points, light settings) to 44 s (12 atoms, 500 k-points) on 16 vCPUs, summing to 3.1 min.", "RPBE relaxation, 2 runs (12 atoms, 250 k-points, spin-polarised): 24 s (6 steps) and 62 s (8 steps) on 16 vCPUs.", "RPBE single point with band energies (12 atoms, 500 k-points, bands at 98 k-points, spin-polarised): 10 s on 16 vCPUs (AMD EPYC).", "RPBE single point with band energies, 2 runs (12 atoms, 500 k-points, spin-polarised): 33 s (bands at 10 k-points) and 42 s (bands at 25 k-points) on 4 vCPUs (Intel Xeon).", "Together these used 87 vCPU-minutes."]}}